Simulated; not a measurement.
{"formula": "Tl3InO6", "space_group": "R-3", "property": "band gap", "method": {"name": "HSE06, without phonons or spin–orbit coupling, but for the values that name the coupling", "program": "dft", "known_error": "In our tests on 31 oxides and halides of Zn, Cd, Ga, In, Ge, Sn or Sb, HSE06's gap was nearly always narrower than the measured one, by 0.55 eV on average."}, "notes": ["The change that spin–orbit coupling makes to the gap is from HSE06 made self-consistent with it.", "Coordinates of k are in the reciprocal axes of the conventional cell."], "structure": {"cell": {"a": 9.406, "c": 11.318}, "sites": [["Tl", "18f", 0.0405, 0.2661, 0.2114], ["In", "3a", 0, 0, 0], ["In", "3b", 0, 0, 0.5], ["O", "18f", 0.0259, 0.1864, 0.8768], ["O", "18f", 0.0254, 0.2114, 0.4037]], "relaxed_in": "r²SCAN", "starting_structure": "a calculated one from the Alexandria database"}, "values": {"band_gap_eV": 0.79, "gap_type": "indirect, but nearly direct", "valence_top_at": "zone-boundary point k = (0.5, 0.5, 0)", "conduction_bottom_at": "Γ", "least_direct_gap_eV": 0.81, "least_direct_gap_at": "Γ", "band_gap_with_spin_orbit_eV": 0.78, "least_direct_gap_with_spin_orbit_eV": 0.8}, "ground_state": {"method": "r²SCAN", "program": "dft", "energy_above_hull_meV_per_atom": 19, "band_gap_eV": 0.09, "band_gap_with_spin_orbit_eV": 0.09, "magnetic_order": "none"}, "notes_on_the_results": {"notes": ["The coupling changes the ground state's gap by at most a third, and on average narrows its direct gaps by under a third of the least one, so the bands are taken not to be inverted by it."]}, "run_times": {"this_property": ["HSE06 single point with band energies, 4 runs (20 atoms): from 19 s (32 k-points, bands at 1 k-point) to 40 s (54 k-points, bands at 3 k-points) on 16 vCPUs, summing to 1.7 min.", "HSE06+SOC single point (20 atoms, 32 k-points): 2.3 min on 16 vCPUs (Intel Xeon).", "HSE06+SOC single point with band energies (20 atoms, 32 k-points, bands at 3 k-points): 2.6 min on 32 vCPUs (Intel Xeon).", "Together these used 2.4 vCPU-hours."]}}